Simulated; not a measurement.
{"formula": "In3GaAs4", "space_group": "P-43m", "property": "point defect", "of": {"defect": "In vacancy"}, "method": {"name": "HSE06 supercell at one k-point, with the atoms held where r²SCAN+rVV10 left them after a search in PBEsol, and corrected for its size", "program": "VASP 6.6.1, with our DFT code for the band gap and the permittivities, our DFT code for the step to the valence-band top, and pydefect 0.10.1 for the correction", "known_error": "This sort of defect wasn't checked systematically, but donors' levels deeper than 0.1 eV were 0.3 eV from measured ones on average, and anion vacancies' 0.5 eV. Any check of this hybrid's levels against measurement, here or in the notes, used r²SCAN's step from the supercell's highest filled level to the valence-band top. None was repeated with the hybrid's own step, which is used here. That step is calculated in our DFT code, and is taken to be the same in VASP."}, "notes": ["Charges from +3 to −3 were calculated, in a supercell of 48 atoms whose images lie 10.3 Å apart. There, at one mean-value k-point, away from Γ, VASP relaxed 33 defect structures with PBEsol, and then, with r²SCAN+rVV10, the best at each charge that the defect held. A relaxation stops, often at its first step in the second functional, once it is predicted to gain under 4 meV more in the first or 8 meV in the second, and that gain is counted. One that runs out of steps may have up to 50 meV left. The size correction (after Kumagai and Oba) uses a static permittivity of 14.5, from our DFT code's perturbation theory with r²SCAN. That functional gives this crystal a direct gap of only 0.28 eV, so the permittivity is a rough one, from a coarse k-mesh that avoids the points of high symmetry.", "A shallow level's depth isn't the hybrid's own, since the model takes its mass and permittivity from the study in r²SCAN."], "caution": "Some of these results are doubtful; see the notes after them.", "values": {"host_band_gap_eV": 0.58, "stable_charges": [3, 1, 0], "transition_levels": [{"charges": "+3/+1", "above_valence_band_eV": 0.07, "below_conduction_band_eV": 0.51}, {"charges": "+1/0", "above_valence_band_eV": 0.58, "below_conduction_band_eV": 0.0, "kind": "shallow donor"}]}, "structure": {"cell": {"a": 5.973}, "sites": [["In", "3c", 0, 0.5, 0.5], ["Ga", "1a", 0, 0, 0], ["As", "4e", 0.2395, 0.2395, 0.2395]], "relaxed_in": "r²SCAN+rVV10", "starting_structure": "an ordered model of a disordered alloy, made by putting other elements into a structure from the Materials Project or the Crystallography Open Database and relaxing it with the learned potential PET-OMat"}, "ground_state": {"method": "r²SCAN+rVV10", "program": "our DFT code", "energy_above_hull_meV_per_atom": 15, "magnetic_order": "none"}, "notes_on_the_results": {"notes": ["VASP then ran HSE06 on seven of the defect's structures and on the perfect cell, with the atoms held. Those are the states that were stable in r²SCAN or might become so, and the hybrid hasn't tested any other charge. The valence-band top is the perfect cell's highest level, moved by HSE06's own step from its k-point to the true top, and the gap of 0.6 eV is HSE06's by our DFT code. The step from the perfect cell's highest filled level to the valence-band top is 0.61 eV, by two HSE06 runs in our DFT code on r²SCAN+rVV10's structures: the perfect supercell at its one k-point, and the crystal's own cell on a k-mesh. Having only one k-point shifts that level, usually downwards through the exact exchange, and counting the step from it cancels that error.", "A hybrid can put a charge's structures and spins in another order than r²SCAN+rVV10 does, and tends to favour bonds between anions. So any other one that r²SCAN+rVV10 had relaxed was to be repeated too, if by r²SCAN+rVV10's differences of energy it would come within 0.2 eV of being stable in HSE06, or within 0.8 eV where it has more such bonds than r²SCAN+rVV10's choice. That added one run, at a charge of −1, but that changes none of the stable states.", "As the Fermi level rises through the gap, the defect's charge goes from +3 to +1, then 0. (+3/+1) lies 0.07 eV above the valence-band top and 0.51 eV below the conduction-band bottom. It takes more than one electron at once (negative U), and there the charge +2 lies 0.31 eV higher. (+1/0) is shallow: no deeper state of its electron was found, and a hydrogen-like model with a calculated band mass of 0.052 free-electron masses binds it by under 0.01 eV. No negative state was found to be stable in the gap (though the crossing (+1/−3) lies only 0.10 eV inside the conduction band).", "At a charge of +1, one As atom nearby moves 2.5 Å, into the empty site, and then has 3 As at 2.51 Å. At a charge of +3, one As atom nearby moves 2.5 Å, into the empty site, and then has 3 As at 2.49 Å.", "At a charge of −1 or above, the vacancy's holes can bond the anions around it in many ways. So further starting structures brought those anions together, or moved one towards the empty site. The most promising new structures, if any, were also relaxed in r²SCAN+rVV10, and count where it finds them clearly lower. A still lower one isn't ruled out. That near the valence-band top, and at so high a charge, (+3/+1) may not lie in the gap at all, given the error of the correction for the cell's size.", "At a charge of +1 and +3 it has in effect become As on In's site beside a vacancy of As. No barrier to that change was calculated, so a plain vacancy may persist, with other levels. With so narrow a gap in r²SCAN the bands are far from parabolic, so the band mass is rough, and so is a shallow level's depth. Only the nearest neighbours are listed, so longer bonds may be left out.", "The remaining notes are on the crystal's structure and ground state.", "In r²SCAN+rVV10, a gap as narrow as this crystal's is often half the real one, or less."]}, "run_times": {"this_property": ["Our DFT code, r²SCAN single point, 2 runs (8 atoms): 9 s (54 k-points) and 15 s (256 k-points) on 4 vCPUs (Intel Xeon).", "Our DFT code, r²SCAN single point with band energies, 4 runs (8 atoms): from 9 s (5×5×5 k-mesh, bands at 4 k-points) to 16 s (108 k-points, bands at 51 k-points) on 4 vCPUs, summing to 47 s.", "Our DFT code, HSE06 single point with band energies, 2 runs (8 atoms, 5×5×5 k-mesh): 37 s (bands at 1 k-point) and 44 s (bands at 3 k-points) on 16 vCPUs (AMD EPYC).", "Our DFT code, r²SCAN DFPT permittivity and Born charges with their ground state (8 atoms, 54 k-points): 3.3 min on 4 vCPUs (Intel Xeon).", "Our DFT code, r²SCAN DFPT Γ-point phonons with their ground state (8 atoms, 54 k-points): 17 min on 4 vCPUs (Intel Xeon).", "pydefect, finite-size charge corrections, 46 runs: 2 to 3 s each on 4 vCPUs, summing to 95 s.", "Our DFT code, HSE06 single point of the perfect supercell for the step to the valence-band top (48 atoms, 1 k-point): 11 s on 16 vCPUs (Intel Xeon).", "Our DFT code, HSE06 single point with band edges for the step to the valence-band top (8 atoms, 125 k-points): 9 s on 16 vCPUs (Intel Xeon).", "Its runs, timed or not, include those on the perfect crystal, and the semilocal search for the defect's structures."]}}